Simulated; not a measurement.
{"formula": "SrRhCuAs2", "space_group": "I-4m2", "property": "Bader charges", "method": {"name": "r²SCAN, with Bader's analysis of the density", "program": "our DFT code", "known_error": "In our tests on over 100 crystals, our DFT code's and VASP's mean charges of an element differed by 0.01 e in the median, and by about 0.3 e at most, in perchlorates, where our DFT code's match a calculation with all the electrons."}, "notes": ["A Bader charge is not an oxidation state: in a salt it's usually smaller, and in an alloy it also counts how the atoms share the space.", "Our own script averages the atoms' charges, and gives any maximum of the density on a bond between two like atoms of a non-metal or metalloid to those atoms.", "Electrons between the atoms, as in an electride, count as an atom's unless the density has a maximum there."], "structure": {"cell": {"a": 4.181, "c": 11.149}, "sites": [["Sr", "2a", 0, 0, 0], ["Rh", "2c", 0, 0.5, 0.25], ["Cu", "2d", 0, 0.5, 0.75], ["As", "4e", 0, 0, 0.3645]], "relaxed_in": "r²SCAN", "starting_structure": "a calculated one from the Alexandria database"}, "values": {"mean_charges_e": {"Sr": 1.43, "Rh": -0.4, "Cu": 0.18, "As": -0.6}, "mean_basin_volumes_Å3": {"Sr": 18.6, "Rh": 19.5, "Cu": 13.5, "As": 22.9}}, "ground_state": {"method": "r²SCAN", "program": "our DFT code", "energy_above_hull_meV_per_atom": 94, "magnetic_order": "none"}, "run_times": {"this_property": ["Our DFT code, r²SCAN single point with Bader charges (5 atoms, 864 k-points): 19 s on 4 vCPUs (AMD EPYC)."]}}